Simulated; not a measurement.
{"film": "amorphous Ga–Zn oxide (Ga:Zn = 1:5)", "defect": "one H in an oxygen vacancy", "method": "Plane-wave PAW DFT in VASP 6.6.1, with the potentials In_d, Ga_d_GW, Zn, O and H, at 450 eV, in a periodic amorphous cell of about 72 metal atoms, made self-consistent at the one k-point (¼, ¼, ¼). Each run begins with a rough one in PBEsol, which in a charged cell gives a BRMIX warning, as it starts from neutral atoms. Every run is a single point at a structure that r²SCAN relaxed in our DFT code, in a cell that a learned potential had quenched. A defect's structure is a minimum from a search about one site. It needn't be the lowest there, nor its charge the stable one. The cell has one defect for about 100 O, and a uniform background cancels any charge. Its O are matched to the perfect film's by the least movement, which also names any vacant site, and a distance from the defect is from the nearest of that site and its H. r²SCAN and LAK are meta-GGAs, and HSE06 is a screened hybrid. A shift is a core electron's binding energy, as XPS sees it, less its element's mean in the perfect cell. An initial-state shift has no hole, and is that of the depth of r²SCAN's 1s level, for the metals too. A shift with the hole comes from the cost in total energy of taking an electron from one atom's O 1s, In 3d, Ga 2p or Zn 2p shell and out of the cell, while the valence electrons relax, without spin, and the atoms and the other core electrons are held. That cost less the 1s level's depth is set against its mean over eight O, or two atoms of that metal, drawn at random from the perfect cell, and the difference is added to the initial-state shift. A defect's cell is aligned with the perfect one on the levels of the half of the atoms that lie furthest from the defect. The atoms described are any hydroxyl's O, the nearest metal to any H on metal and, where electrons are trapped, the nearby metal or pair of metals whose spheres gain most s electrons in r²SCAN. Beside an H, those must also match the metals that hold the electrons in our DFT code. If that leaves no O or no metal, the most changed one is added, which is that within 4 Å whose 1s level the defect moves most, up or down. In, Ga and Zn count as bonded to O within 2.65, 2.35 and 2.5 Å, and to H within 2.45, 2.2 and 2.25, and H to O within 1.3.", "film's_making": "The film is modelled by 7 cubic, periodic and stoichiometric cells of 150 atoms, with no surface and no hydrogen of their own. A learned potential cooled each from a melt, at 30 K/ps from 1,900 to 700 K, at no pressure. Most compositions were cooled more slowly, but those like this one then tend to crystallise. 1 more of this film's cells was dropped for beginning to crystallise. r²SCAN relaxed the cells to zero pressure, though a cube keeps a shear stress of about 1 GPa, and aged them: it put a vacancy (neutral, and +2) or a proton at each O, or a hydride beside each metal atom, relaxed, undid that and relaxed again, and kept any form that was over 0.04 eV lower with no O–O or metal–metal bond. A wider search can still find lower ones. A sputtered or ALD film isn't made so, and its structure may differ.", "known_errors": "An initial-state shift can have the wrong sign beside a defect: in our first 450 or so defects, r²SCAN's hole added 0.4 to 1.0 eV at a hydroxyl, and took 0.3 to 1.0 eV from a metal with trapped electrons, 0.2 ± 0.1 from a hydride's metal and 0.1 ± 0.2 from an O beside a vacancy. Beside a charged defect that was alone, with no free carriers, the shifts would be roughly 0.2 eV higher for each positive charge and lower for each negative one, which can be 100% of them, and that isn't added. The few drawn atoms leave the zero of the shifts with a hole unsure by about 0.04 eV, or 8% of a shift of 0.5 eV. In five defects' cells, a cutoff of 600 eV or four k-points moved r²SCAN's shifts by at most 0.01 eV, or 2% of their mean size. Between gases, such shifts were within about 5% of those of PySCF with all electrons, though each metal had only two or three gases. No larger cell was tried, and no second code has repeated a film.", "lab_check": "Against hydroxyls' measured O 1s shifts in eight crystalline hydroxides and oxyhydroxides, r²SCAN's were 14% (0.16 eV) off on average, mostly too small, which passes our bar of 25%. LAK's and HSE06's were 12% off. In amorphous InGaZnO₄, ZnGa₂O₄ and ZnAl₂O₄, seven separations of O 1s from a metal's line, less the same in that metal's own oxide, were 92% (0.23 eV) off in r²SCAN, which misses that bar, though the sources themselves scatter by 0.1 to 0.3 eV. The shifts of metal–metal bonds in GaSe and InSe had the right sign and were 33% too small, but are too few for a test. No shift at a vacancy or a hydride was checked.", "series": "XPS shifts: single H atoms in oxygen vacancies in amorphous Ga–Zn oxide (Ga:Zn = 1:5)", "cell": {"name": "cell 1, site 86", "atoms_with_no_defect": "Ga12 Zn60 O78", "side_Å": 12.43, "film's_density_g/cm³": 5.27}, "charge": "+1", "hydrogen_is": "H on metal", "metals_about_the_vacant_site_in_the_perfect_film": "Ga2Zn", "atoms_within_4_Å_of_the_defect_or_described_below,_by_their_numbers_in_this_cell,_xyz_in_Å": "the vacant site: 0.04 0.01 0.27; H 149: 0.00 0.00 0.00; Ga 8: -1.49 0.06 -0.54; Zn 54: 1.62 -0.10 -0.65; O 82: 2.48 -0.60 1.02; O 118: -2.13 1.75 -0.65; O 143: 1.63 -1.85 -1.50; O 75: -2.72 -0.95 0.38; O 97: -1.74 -1.04 -2.08; O 95: -1.25 1.78 2.30; O 127: 2.24 1.62 -1.19; Ga 0: 2.03 0.28 2.53; O 88: 0.53 -0.22 3.45; Zn 70: -0.04 -2.01 -2.59; O 119: 2.00 2.09 2.15; Zn 58: 1.76 -3.03 0.12; O 79: 1.04 -3.05 1.83; Zn 64: 0.22 3.10 2.23; Ga 3: -1.14 0.59 3.75; Zn 62: 2.40 2.90 0.34; Ga 2: -3.29 -1.05 2.06; Zn 55: -1.70 2.62 -2.47; Zn 22: -2.85 2.53 1.33; Zn 43: 0.86 -2.11 3.55", "about_this_form": ["The film doesn't go back once this defect is undone, so its changes include a lasting rearrangement."], "atoms": [{"line": "O 1s of atom 95", "is": "the most changed O within 4 Å", "neighbours_(and_how_many_O_each_metal_has)": "Ga at 1.88 Å (4 O), Zn at 1.98 Å (4 O), Zn at 2.01 Å (5 O)", "from_the_defect_Å": 2.98, "in_the_perfect_film": "Ga at 1.86 Å (4 O), Zn at 1.93 Å (4 O), Zn at 2.10 Å (4 O), Zn at 2.19 Å (4 O)", "moved_from_there_Å": 0.35, "initial-state_shift_in_r²SCAN_eV": -0.37, "of_which_the_change_from_the_perfect_film_eV": -0.6, "shift_with_the_hole_eV": {"r²SCAN": -0.51, "LAK": -0.51, "HSE06": -0.53}}, {"line": "Ga 2p of atom 8", "is": "the nearest metal to an H on metal", "neighbours": "O at 1.81, 1.83 and 1.91 Å; H at 1.59 Å; nearest metal Zn at 2.87 Å", "from_the_defect_Å": 1.59, "in_the_perfect_film": "O at 1.80, 1.81, 1.83 and 1.87 Å; nearest metal Zn at 2.82 Å", "moved_from_there_Å": 0.09, "initial-state_shift_in_r²SCAN_eV": 0.28, "of_which_the_change_from_the_perfect_film_eV": 0.28, "shift_with_the_hole_eV": {"r²SCAN": 0.15, "LAK": 0.15, "HSE06": 0.17}}], "other_atoms_within_4_Å": {"columns": "the atom (and its neighbours), its distance from the defect in Å, its initial-state shift in r²SCAN, and the change in that from the perfect film, in eV", "rows": ["Zn 54 (3 O and 1 H, was 4 O) 1.74 0.42 0.57", "O 82 (GaZn2, was Zn4) 2.62 -0.31 -0.08", "O 118 (GaZn3) 2.83 -0.19 -0.23", "O 143 (Zn4) 2.88 0.09 0.03", "O 75 (Ga2Zn) 2.90 0.10 -0.08", "O 97 (GaZn3) 2.91 0.36 -0.12", "O 127 (Zn4) 3.01 0.16 0.06", "Ga 0 (4 O) 3.03 -0.04 -0.07", "O 88 (Ga2Zn) 3.23 0.04 0.02", "Zn 70 (4 O) 3.28 -0.16 -0.17", "O 119 (GaZn3) 3.42 0.35 0.11", "Zn 58 (4 O) 3.49 -0.26 0.00", "O 79 (GaZn2) 3.58 -0.64 -0.15", "Zn 64 (4 O) 3.67 0.27 -0.33", "Ga 3 (4 O) 3.72 0.10 -0.22", "Zn 62 (4 O) 3.73 0.23 0.08", "Ga 2 (4 O) 3.93 0.00 -0.23", "Zn 55 (4 O) 3.98 -0.57 -0.34", "Zn 22 (5 O, was 4 O) 3.98 -0.21 -0.27", "Zn 43 (4 O) 3.99 -0.09 0.30"]}, "initial-state_shifts_in_r²SCAN_of_the_cell's_77_O": {"mean_change_from_the_perfect_film_of_the_10_within_4_Å_eV": -0.1, "greatest_eV": {"here": 0.81, "at_the_same_sites_in_the_perfect_film": 1.13}, "number_over_+0.8_eV": {"here": 1, "at_the_same_sites_in_the_perfect_film": 1}}, "rough_addition_to_the_shifts_beside_the_defect_if_it_were_alone,_with_no_background_or_free_carriers,_as_a_point_charge_in_the_film's_calculated_static_permittivity_eV": 0.24, "mean_seconds_for_one_hole_on_16_vCPUs,_with_the_last_two_starting_from_r²SCAN's_orbitals": {"the start in PBEsol": 226, "r²SCAN": 264, "LAK": 318, "HSE06": 2379}, "run_times": ["r²SCAN ground state, with core levels and field gradients, in VASP, 2 runs (150 atoms): 291 to 414 s each on 16 vCPUs (Intel Xeon).", "single points with a core hole in r²SCAN, then LAK, then HSE06, in VASP, 2 runs (150 atoms): 2,786 to 3,592 s each on 16 vCPUs (AMD EPYC).", "LAK ground state, with core levels and field gradients, in VASP (150 atoms): 503 s on 16 vCPUs (Intel Xeon).", "HSE06 ground state, with core levels and field gradients, in VASP (150 atoms): 2,525 s on 16 vCPUs (AMD EPYC)."]}